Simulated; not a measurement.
{"formula": "PrPtF7", "space_group": "P2_1/c", "property": "effective masses", "method": {"name": "r²SCAN without spin–orbit coupling or phonons, as the bare bands' conductivity masses, averaged over each edge's carriers at 300 K", "program": "Our DFT code and BoltzTraP2 26.3.1"}, "notes": ["A carrier's mass is the harmonic mean over directions.", "The distance to the next band is the least at one k-point, among the states within 0.1 eV of the edge.", "A density-of-states mass gives the effective density of states at 300 K, and can lie under the conductivity mass where a band isn't parabolic.", "Spin–orbit coupling on its heavy atoms can change the masses markedly.", "Real 4f levels, which are left out, can lie within the gap, and then take the place of a band edge.", "Coordinates of k are in the reciprocal axes of the conventional cell.", "The remaining notes are on the crystal's structure and ground state.", "Pr is calculated as trivalent, with its 4f electrons held in the core, so their moment and levels are left out. Its PAW file is pslibrary's, regenerated with an added f projector that was set by agreement with VASP.", "Pr's filled 4f level can really lie above the anions' bands, and narrow the gap greatly.", "The gap in r²SCAN is usually too narrow, unless a real 4f level lies inside it.", "With spin–orbit coupling a gap in r²SCAN is usually too narrow, so it needn't be nearer the real one than the gap without.", "The ground state's values with spin–orbit coupling are our DFT code's without it, plus the changes that VASP finds in r²SCAN, since our DFT code can't add it with our PAW files that hold 4f electrons in the core."], "caution": "Some of these results are doubtful; see the notes after them.", "structure": {"cell": {"a": 9.177, "b": 5.573, "c": 12.301, "beta": 118.47}, "sites": [["Pr", "4e", 0.1889, 0.2386, 0.2635], ["Pt", "4e", 0.2731, 0.7442, 0.0418], ["F", "4e", 0.033, 0.7422, 0.9511], ["F", "4e", 0.0383, 0.6097, 0.7294], ["F", "4e", 0.261, 0.5628, 0.1716], ["F", "4e", 0.2723, 0.036, 0.1271], ["F", "4e", 0.2801, 0.0523, 0.4616], ["F", "4e", 0.2898, 0.5704, 0.4148], ["F", "4e", 0.4871, 0.2358, 0.3638]], "relaxed_in": "r²SCAN", "starting_structure": "a calculated one from the Materials Project"}, "values": {"electron_mass_mₑ": 12, "electron_masses_by_direction_mₑ": {"at 7° from c": 6.0, "at 7° from the normal to the bc plane": 24, "along b": 29}, "electron_density_of_states_mass_mₑ": 10, "effective_density_of_conduction_states_at_300_K_per_cm3": 7.9e+20, "conduction_bottom_at": "Γ", "distance_to_the_next_conduction_band_eV": 0.0, "hole_mass_mₑ": 9.2, "hole_masses_by_direction_mₑ": {"at 2° from the normal to the bc plane": 6.3, "along b": 11, "at 2° from c": 14}, "hole_density_of_states_mass_mₑ": 16, "effective_density_of_valence_states_at_300_K_per_cm3": 1.6e+21, "valence_top_at": "near k = (0.5, 0.4, 0)", "distance_to_the_next_valence_band_eV": 0.0}, "ground_state": {"method": "r²SCAN", "program": "our DFT code", "energy_above_hull_meV_per_atom": 0, "magnetic_order_without_4f_moments": "none"}, "notes_on_the_results": {"notes": ["The valence band comes within 0.02 eV of its top at Γ too.", "The remaining notes are on the crystal's structure and ground state.", "The ground state's band edges weren't searched for again with spin–orbit coupling, so its gap with that may be too wide."], "on_the_method": {"known_error": "We have no test on bands as narrow as its electrons' and holes', whose masses depend strongly on the functional, and whose real carriers often hop as small polarons."}}, "run_times": {"this_property": ["Our DFT code, r²SCAN single point with band energies, 6 runs (36 atoms, 24 k-points): from 10 s (bands at 1 k-point) to 71 s (bands at 320 k-points) on 16 vCPUs (AMD EPYC), summing to 4.3 min.", "BoltzTraP2, band interpolation and Boltzmann transport (36 atoms, 20 bands, 469 irreducible k-points): 7 s on 4 vCPUs (AMD EPYC).", "Together these used 69 vCPU-minutes."]}}